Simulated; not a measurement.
{"what": "Modifying a surface, as before an etch: added HF, on fluorinated α-Al₂O₃(0001), with 15.3 bridging F per nm²", "coverage": "4 HF molecules in the cell, which is 2.9 per nm², or 4/7 for each (1×1) cell of the unreconstructed face", "series": "The coverage changes, through 1, 2, 4, 6 and 8 in the cell.", "method": "Plane-wave PAW DFT in our DFT code, with a smooth cutoff centred on 570 eV, a Γ-centred 2×2 mesh, a dipole correction, and Gaussian smearing of 0.02 eV, extrapolated to zero. Slabs and gases were relaxed in r²SCAN+rVV10. RPBE, rev-vdW-DF2 and HSE06 are single points on the r²SCAN+rVV10 structures and lattice, and of those only rev-vdW-DF2 has dispersion. The cell keeps the untreated lattice, so a modified layer can be strained. Energies have no zero-point, thermal or spin–orbit terms, and none is a barrier. Each slab's energy had a search for lower electronic states, spin-polarised ones included (a lighter one in HSE06). Each gas is the lowest of a few shapes, in each functional's own lowest spin, which needn't be the measured ground state.", "starting_surface": "Al₄₂F₄₂O₄₂, over 137.0 Å². The slab was cut from the bulk crystal, with 4 Al–O₃–Al layers, of which the lowest is held. Each outer Al and its three O were replaced by three F. Its back has the same ending, which is held too.", "search": "Basin hopping with short anneals, on the learned potentials PET-MAD-XS and PET-MAD-S (1.6), which have no spin, tried 5,703 structures, with the added atoms on the surface, in its bonds and beneath it. From the lowest, 400 more were tried on another learned potential. The lowest structures at a neighbouring coverage (after a further search) were also tried here, first on a learned potential. The structure shown was missed by this coverage's own search, and found by a further search from a neighbouring coverage's lowest. The surface's own atoms could move, but none was added or lost. A structure didn't count if a molecule had come off (but for a hydride that hydrogen bonds hold), if two like added atoms had bonded, if one lay among the held atoms, or if it stood over 6 Å above the starting top. DFT calculated 27 of them and relaxed 26, with PET-MAD-S choosing the optimiser's steps. The lowest in this cell needn't be the real surface's form, nor one that it can reach.", "known_errors": "This surface's values haven't been checked against measurements. On elemental metals, r²SCAN+rVV10 overbound 14 measured adatoms by a mean 12% of their bonds (0.41 eV), and RPBE erred by 5%. Against nine measured enthalpies of reactions among main-group gases, the bare electronic energies were off by a mean 2% (0.16 eV) in r²SCAN+rVV10, 8% in RPBE, 5% in rev-vdW-DF2 and 2% in HSE06. Against four of tungsten's fluorides, which also lack spin–orbit coupling, r²SCAN+rVV10 overbound by a mean 7% (0.9 eV). Removal energies haven't been checked against measurements, and aren't etch rates. They can jump by several eV between coverages, with how well the hole heals. Of about 1,600 whose remaining atoms another calculation also reached, a fifth were over 10% lower with the rest in its lowest known form. RPBE's removal energies can be far below the others'. In one test each on Si, TiN and HfO₂, relaxing the slabs in RPBE at its own volume raised them by 1, 5 and 19% (up to 0.65 eV), which closed under a fifth of that difference. A second search, twice as hard and from another seed, ended over 0.05 eV a cell above or below the first in 3 of 78 plain overlayers, and in 33 of 76 rebuilt layers. Those 33 differed by a median 3% of the mean reaction energy (0.04 eV), and four by over 10%. On the same structures and one k-point, VASP differed from our DFT code by a mean 0.7% in both 173 reaction energies (0.01 eV) and 100 removal energies (0.03 eV). Lower structures can still have been missed. A rebuilt layer's shift of levels depends on the structure that its search ended in, which all the methods share. In 76 such layers a second search moved it by a mean 22% (0.24 eV) in r²SCAN+rVV10, and by up to 2 eV, with a change of sign. It moved 78 plain overlayers' shifts by a mean 4%, and seven of those by 0.05 to 0.5 eV.", "lowest_structure_in_r²SCAN+rVV10": "Back bonds broken in the cell: 7. Added atoms that lie beneath a neighbour, other than H on N, O or a halogen: 0. Atoms other than H, N, O, S and halogens that lie over 1.2 Å from the starting places that they best match: 2 Al (up to 2.4 Å; 2 lifted by over 1.5 Å, and at most 2.4). Still whole: 0 of the 4 HF. Formed, and still on the surface: 1 H₂O (1 bonded to an atom of the surface).", "reaction_energies_eV (negative is downhill)": [{"reaction": "HF(g) → HF(surface, split or whole)", "mean_from_the_starting_surface": {"r²SCAN+rVV10": -0.74, "RPBE": -0.5, "rev-vdW-DF2": -0.66, "HSE06": -0.57}, "methods_on_its_sign": "they agree", "mean_from_2_to_4_in_the_cell": {"r²SCAN+rVV10": -0.92, "RPBE": -0.64, "rev-vdW-DF2": -0.81, "HSE06": -0.75}}], "taking_off_an_atom": {"about": "The energy to take one atom of the surface into the gas, alone or with ligands from within 5 Å. PET-MAD-S ranked up to 12 unlike atoms that have enough within that reach, mostly with only their own and the nearest others, and DFT relaxed what the easiest of those left behind. That had no further search, so each value is an upper bound on its reaction's energy in this cell. A lone atom was taken from a modified site. Bonds and moves are net changes, since a like atom can drop into the hole. Only these products were tried.", "from_this_surface": [{"leaves_as": "AlF₃(g)", "its_unpaired_electrons_in_r²SCAN+rVV10": 0, "energy_eV": {"r²SCAN+rVV10": 3.72, "RPBE": 2.1, "rev-vdW-DF2": 3.11, "HSE06": 2.93}, "methods_on_the_sign": "they agree", "bonds_cut": {"Al–F": 4, "Al–O": 1}, "net_bonds_gained_by_the_rest": {"Al–O": 1}, "its_ligands": "It had 3 of its 3 ligands already.", "atoms_tried": 2, "largest_move_of_the_rest_Å": 2.27, "with_the_rest_in_its_lowest_known_form": {"about": "Another calculation reached a lower structure of the remaining atoms, by taking AlF₃ off the surface with added HF (4 in the cell), in another structure of that surface. Getting there from this one may take several hops, which weren't calculated.", "energy_eV": {"r²SCAN+rVV10": 3.18, "RPBE": 1.95, "rev-vdW-DF2": 2.65, "HSE06": 2.6}}}, {"leaves_as": "H₂O(g)", "its_unpaired_electrons_in_r²SCAN+rVV10": 0, "energy_eV": {"r²SCAN+rVV10": 1.2, "RPBE": 0.59, "rev-vdW-DF2": 1.04, "HSE06": 0.92}, "methods_on_the_sign": "they agree", "bonds_cut": {"Al–O": 1}, "its_ligands": "It had 2 of its 2 ligands already.", "atoms_tried": 1, "largest_move_of_the_rest_Å": 0.67}]}, "the_modified_layer": {"about": "All in r²SCAN+rVV10, as means over each group. For the surface's own atoms, two numbers are the values before and after the modification. Bonds are judged by distance. A back bond joins two of the starting surface's atoms, other than H and terminal groups, and counts as broken once it's 25% longer or another atom has gone into it. ICOHP (more negative for a stronger covalent bond, and not a bond energy) and the bond order ICOBI come from our DFT code's own, still provisional projection, and compare only between bonds of the same elements. Bader's charges are left out where their basins are in doubt. Löwdin's depend on the projection, and show only trends.", "added_atoms": [{"atoms": "2 F, bonded to 2 Al", "height_over_those_Å": 0.87, "Bader_charge_e": -0.9, "Löwdin_charge_e": -0.47, "F–Al": {"length_Å": 1.829, "range_Å": [1.78, 1.91], "ICOHP_eV": -4.95, "ICOBI": 0.35}}, {"atoms": "2 F, bonded to 1 Al", "height_over_those_Å": 1.21, "Bader_charge_e": -0.87, "Löwdin_charge_e": -0.55, "F–Al": {"length_Å": 1.652, "ICOHP_eV": -7.68, "ICOBI": 0.63}}, {"atoms": "4 H, bonded to 1 O", "height_over_those_Å": 0.25, "Bader_charge_e": 0.65, "Löwdin_charge_e": 0.43, "H–O": {"length_Å": 0.975, "ICOHP_eV": -9.16, "ICOBI": 0.75}}], "lowest_and_highest_added_atom_over_the_starting_top_Å": [-2.19, 3.04], "mean_distance_to_the_nearest_like_added_atom_Å": {"H": 2.38, "F": 3.02}, "the_surface's_atoms": [{"atoms": "2 Al, bonded to 1 F of the added atoms", "rise_Å": 0.02, "Bader_charge_e": [2.6, 2.6], "change_of_Löwdin_charge_e": 0.02, "back_bonds_an_atom": {"before": 6.0, "kept": 5.0, "broken": 1.0}, "kept_back_bonds": {"to": "O", "length_Å": [1.919, 1.909], "ICOHP_eV": [-4.61, -4.77], "ICOBI": [0.391, 0.403]}}, {"atoms": "2 lifted Al, bonded to 2 F of the added atoms", "rise_Å": 2.25, "Bader_charge_e": [2.62, 2.64], "change_of_Löwdin_charge_e": 0.13, "back_bonds_an_atom": {"before": 6.0, "kept": 3.5, "broken": 2.5}, "kept_back_bonds": {"to": "F, O", "length_Å": [1.818, 1.854], "ICOHP_eV": [-5.13, -4.8], "ICOBI": [0.369, 0.356]}}, {"atoms": "2 O, bonded to 1 H of the added atoms", "rise_Å": 0.03, "Bader_charge_e": [-1.72, -1.53], "change_of_Löwdin_charge_e": 0.13, "back_bonds_an_atom": {"before": 4.0, "kept": 3.0, "broken": 1.0}, "kept_back_bonds": {"to": "Al", "length_Å": [1.914, 1.953], "ICOHP_eV": [-4.61, -4.18], "ICOBI": [0.39, 0.348]}}, {"atoms": "1 lifted O, bonded to 2 H of the added atoms", "rise_Å": 4.41, "Bader_charge_e": [-1.73, -1.26], "change_of_Löwdin_charge_e": 0.2, "back_bonds_an_atom": {"before": 4.0, "kept": 1.0, "broken": 3.0}, "kept_back_bonds": {"to": "Al", "length_Å": [1.919, 1.977], "ICOHP_eV": [-4.21, -4.07], "ICOBI": [0.346, 0.342]}}], "broken_back_bonds_in_the_cell": 7}, "levels_eV": {"about": "The edges are the highest filled and lowest empty levels on the mesh, from the vacuum over the top face. The whole slab's are often states of its untreated back, so the upper half's take only levels with a third or more of their weight above about the starting slab's middle, and can jump by 1 eV or more as a level crosses that share. They are a thin slab's, which may be surface states, and aren't the bulk's ionisation energy or electron affinity.", "edges": {"r²SCAN+rVV10": {"before": {"whole_slab": [-9.32, -1.61], "upper_half": [-9.32, -1.61]}, "after": {"whole_slab": [-8.56, -1.74], "upper_half": [-8.56, -1.74]}}, "HSE06": {"before": {"whole_slab": [-10.19, -1.5], "upper_half": [-10.19, -1.5]}, "after": {"whole_slab": [-9.51, -1.64], "upper_half": [-9.51, -1.64]}}}, "rise_of_the_vacuum_level_over_the_held_atoms'_potential": {"r²SCAN+rVV10": -0.09, "RPBE": -0.08, "rev-vdW-DF2": -0.09, "HSE06": -0.1}}, "other_structures": {"others_that_r²SCAN+rVV10_relaxed_to_within_0.01_to_0.2_eV_a_cell": 2, "some_with_other_sites_or_bonds (which needn't be the next lowest)": [{"r²SCAN+rVV10_energy_above_this_one_eV_a_cell": 0.28, "added_atoms": "4 H bonded to 1 O; 2 F bonded to 1 Al; 1 F bonded to 2 Al; 1 F bonded to 3 Al, with at least one of those over 0.6 Å above it. Broken bonds of the surface's own: 9. New ones: 1."}, {"r²SCAN+rVV10_energy_above_this_one_eV_a_cell": 0.38, "added_atoms": "2 H bonded to 1 F; 2 H bonded to 1 O; 1 F bonded to 1 Al; 1 F bonded to 1 Al and 1 H; 1 F bonded to 1 H; 1 F bonded to 3 Al, with at least one of those over 0.6 Å above it. Broken bonds of the surface's own: 5."}, {"r²SCAN+rVV10_energy_above_this_one_eV_a_cell": 0.42, "added_atoms": "3 H bonded to 1 O; 2 F bonded to 1 Al; 1 F bonded to 1 H; 1 F bonded to 3 Al, with at least one of those over 0.6 Å above it; 1 H bonded to 1 F. Broken bonds of the surface's own: 6."}]}, "structure": {"about": "Relaxed in r²SCAN+rVV10, in Cartesian Å, and without its 28 deepest atoms.", "cell": [[12.576, 0.0, 0.0], [-6.288, 10.891, 0.0], [0.0, 0.0, 26.0]], "added": ["H -2.11 5.84 11.36", "F 10.26 1.52 10.97", "F 0.14 5.85 10.60", "F -0.54 3.27 10.37", "H -3.12 5.55 10.19", "H -2.10 4.47 7.06", "H 10.81 1.39 6.24", "F -0.55 3.20 6.12"], "others": ["O -2.34 5.22 10.66", "Al 10.85 2.16 9.59", "Al -0.73 4.89 9.56", "F -2.01 3.68 8.65", "F -0.46 1.36 8.64", "F 9.61 1.35 8.54", "F -1.37 6.14 8.39", "F 8.70 5.92 8.37", "F -2.80 8.18 8.35", "F 0.50 4.37 8.35", "F -0.28 9.07 8.34", "F 5.07 2.83 8.33", "F -2.30 10.81 8.33", "F 2.55 1.96 8.33", "F 2.22 9.23 8.32", "F 6.17 5.07 8.32", "F -4.79 10.58 8.31", "F 7.61 3.05 8.31", "F 7.13 0.45 8.31", "F 6.70 7.70 8.31", "F 3.00 4.60 8.31", "F 4.20 7.46 8.31", "F 5.23 9.76 8.30", "F 1.60 6.63 8.29", "Al -0.03 0.05 7.50", "Al 3.55 3.15 7.49", "Al -1.79 9.35 7.49", "Al 2.67 7.75 7.48", "Al 8.21 1.60 7.47", "Al 7.18 6.22 7.46", "Al -2.63 6.74 7.22", "Al 0.92 9.88 7.19", "Al 2.69 0.53 7.18", "Al 6.27 3.61 7.17", "Al 5.37 8.30 7.16", "Al 1.62 5.18 7.15", "O -2.36 5.06 6.32", "O 1.07 0.99 6.29", "O 8.33 7.17 6.28", "O -1.52 7.89 6.27", "O 8.39 0.11 6.27", "O -3.19 9.82 6.26", "O 6.66 2.03 6.26", "O -0.69 10.30 6.25", "O 4.68 4.08 6.25", "O 3.85 1.68 6.25", "O 2.17 3.59 6.25", "O 6.55 9.48 6.24", "O 7.44 4.78 6.24", "O 5.80 6.71 6.24", "O 1.31 8.29 6.24", "O 3.81 8.74 6.24", "O 2.95 6.34 6.24", "O 11.16 0.47 6.23", "O 9.13 2.50 6.18", "O 0.23 5.66 6.13", "Al -4.49 8.80 5.45", "Al 5.38 1.04 5.44", "Al 4.47 5.71 5.44", "Al 0.01 7.27 5.43", "Al 3.54 10.33 5.39", "Al 8.92 4.08 5.39", "Al 0.94 2.58 5.38", "Al -0.84 4.70 4.97", "Al 8.08 1.56 4.90", "Al 3.60 3.12 4.89", "Al -1.80 9.34 4.89", "Al 2.68 7.76 4.89", "Al 7.18 6.21 4.88", "Al -6.27 10.87 4.86", "O 10.39 3.68 4.09", "O 8.71 5.59 4.08", "O 6.98 7.86 4.08", "O -1.14 6.30 4.08", "O -3.11 8.34 4.08", "O 6.78 0.55 4.07", "O 2.29 2.10 4.07", "O -0.21 1.61 4.07", "O -0.28 8.71 4.07", "O 4.28 0.08 4.07", "O -4.76 10.26 4.07", "O 9.61 0.91 4.07", "O 3.38 4.74 4.07", "O 4.22 7.15 4.07", "O 4.98 9.88 4.07", "O 5.87 5.22 4.07", "O 2.48 9.40 4.07", "O 5.11 2.48 4.06", "O 0.63 4.02 4.06", "O 7.86 3.18 4.04", "O 1.40 6.80 4.03", "Al 10.78 2.09 3.16", "Al -2.69 6.74 3.16", "Al 1.79 5.19 3.15", "Al 0.90 9.85 3.15", "Al 5.39 8.29 3.15", "Al 2.70 0.52 3.15", "Al 6.28 3.63 3.15"]}, "run_times": ["r²SCAN+rVV10 relaxation of the starting surface in our DFT code, with other functionals' single points (126 atoms): 353 s on 16 vCPUs (AMD EPYC).", "r²SCAN+rVV10 relaxations of a gas in our DFT code, with other functionals' single points, 3 runs (2 to 4 atoms): 85 to 1,851 s each on 8 vCPUs (AMD EPYC).", "relaxations with the treatment undone, on the learned potential PET-MAD-S (1.6): 26 s on 16 vCPUs (Intel Xeon 6975P-C).", "HSE06 single points in our DFT code, from r²SCAN+rVV10's states, 2 runs (126 to 134 atoms): 35 to 79 s each on one H100.", "basin hopping on the learned potentials PET-MAD-XS and PET-MAD-S (1.6), 5 runs (134 atoms): 2,336 to 4,490 s each on 16 vCPUs (AMD EPYC, Intel Xeon).", "random changes to structures, with no calculation, 2 runs: 9 s each on 4 vCPUs (AMD EPYC, Intel Xeon).", "relaxations with a learned potential, and not DFT, 4 runs (134 atoms): 3 to 55 s each on one shared H100.", "r²SCAN+rVV10 relaxations of a coverage's candidates in our DFT code, with other functionals' single points, 3 runs (134 atoms): 914 to 1,742 s each on 16 vCPUs (AMD EPYC, AMD EPYC 9755, Intel Xeon).", "r²SCAN+rVV10 relaxations of the surfaces that products leave behind, in our DFT code, with other functionals' single points (131 atoms): 1,294 s on 16 vCPUs (AMD EPYC 9755)."]}